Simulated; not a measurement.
{"formula": "Ca3Ni7Ag2", "space_group": "R-3m", "property": "relaxed structure and formation energy", "method": {"name": "r²SCAN", "program": "dft", "known_error": "On magnetic metals in our tests, it missed measured formation enthalpies by 0.08 eV per atom and volumes by 2% on average. Its competing phases and elements may have used any of our builds. Put on one zero, their energies agreed within 0.13 meV per atom in nine of ten, but about one magnetic run in fifty ended in another state."}, "notes": ["A learned potential took the relaxation's first steps, and DFT finished it. No distortion of lower symmetry was looked for, except any that an order of spins or orbitals brings, so the crystal may be unstable against one.", "The hull is built from a list of measured and predicted phases of these elements, in the same method. Most of those were relaxed by a learned potential and then loosely by DFT, which in a few left the potential's cell as it was.", "In our tests the cohesive energies of 22 transition metals missed by 0.4 eV per atom on average, and a compound carries its elements' errors in proportion.", "The states at the Fermi level are averaged over about 0.1 eV.", "A label such as Ca1 counts that element's sites, in the structure's order.", "The formation energy is relative to fcc Ca, ferromagnetic fcc Ni and fcc Ag.", "Our list of phases has no other structure of this formula, so none was compared."], "caution": "Some of these results are doubtful; see the notes after them.", "structure": {"cell": {"a": 5.069, "c": 25.029}, "sites": [["Ca", "3a", 0, 0, 0], ["Ca", "6c", 0, 0, 0.1403], ["Ni", "3b", 0, 0, 0.5], ["Ni", "18h", 0.1665, 0.8335, 0.421], ["Ag", "6c", 0, 0, 0.333]], "relaxed_in": "r²SCAN", "before_relaxation": {"source": "a calculated one from the Open Quantum Materials Database", "space_group": "R-3m", "cell": {"a": 5.112, "c": 24.874}, "sites": [["Ca", "3a", 0, 0, 0], ["Ca", "6c", 0, 0, 0.1404], ["Ni", "3b", 0, 0, 0.5], ["Ni", "18h", 0.1666, 0.8334, 0.4212], ["Ag", "6c", 0, 0, 0.3331]]}}, "values": {"formation_energy_eV_per_atom": -0.075, "energy_above_hull_meV_per_atom": 73, "cohesive_energy_eV_per_atom": 3.79, "band_gap_eV": 0.0, "states_at_fermi_level_per_eV_per_atom": 0.65, "unenhanced_sommerfeld_coefficient_mJ_per_K2_per_mol_of_atoms": 1.52, "density_g_per_cm3": 6.68, "volume_Å3_per_atom": 15.47, "magnetic_order": "ferromagnetic", "kind_of_order_is_decided_in_this_method": false, "net_moment_μB_per_formula_unit": 1.91, "dimensions_of_bonding": 3, "is_polar": false, "nearest_neighbours_Å": {"Ni–Ni": 2.46, "Ni–Ag": 2.63, "Ca–Ni": 2.86, "Ca–Ag": 2.93}, "neighbours": {"Ca1": "6 Ag at 2.93 Å, 12 Ni at 3.35 Å and 2 Ca at 3.51 Å", "Ca2": "12 Ni (6 at 2.86, 3 at 3.00 and 3 at 3.02 Å) and 4 Ca (3 at 3.21 and 1 at 3.51 Å)", "Ni1": "6 Ni at 2.46 Å and 6 Ca at 3.00 Å [icosahedron]", "Ni2": "5 Ni (1 at 2.46, 2 at 2.53 and 2 at 2.54 Å), 2 Ag at 2.63 and 2.64 Å and 5 Ca (2 at 2.86, 1 at 3.02 and 2 at 3.35 Å) [icosahedron]", "Ag": "6 Ni (3 at 2.63 and 3 at 2.64 Å), 3 Ca at 2.93 Å and 3 Ag at 2.93 Å"}, "lowest_mixture_of_other_formulas": [{"formula": "Ca2Ni7", "space_group": "R-3m", "share_of_atoms": 0.75, "formation_energy_eV_per_atom": -0.105, "structure_is_from": "the Materials Project"}, {"formula": "CaAg2", "space_group": "Imma", "share_of_atoms": 0.25, "formation_energy_eV_per_atom": -0.28, "structure_is_from": "the Materials Project"}], "energy_above_that_mixture_meV_per_atom": 73}, "notes_on_the_results": {"notes": ["The magnetic order is undecided, since the lowest states are too close to rank with confidence. DFT often gives a metal weak moments that the real one lacks, so this one's may not be real."]}, "run_times": {"relaxation_and_ground_state": ["The learned potential PET-OMat, first guess at the structure, which DFT may not use (12 atoms): 16 s on 4 vCPUs (AMD EPYC).", "r²SCAN single point, 5 runs (12 atoms): from 14 s (49 k-points, spin-polarised) to 44 s (256 k-points, spin-polarised, light settings) on 4 vCPUs (Intel Xeon), summing to 2.1 min.", "r²SCAN single point, 18 runs (spin-polarised): from 18 s (12 atoms, 256 k-points, light settings) to 90 s (24 atoms, 128 k-points, light settings) on 16 vCPUs, summing to 12 min.", "r²SCAN relaxation (12 atoms, 242 k-points, spin-polarised, 5 steps): 16 s on 16 vCPUs (AMD EPYC).", "r²SCAN single point, 2 runs (24 atoms, 128 k-points, spin-polarised, light settings): 98 s to 5.9 min each on 16 vCPUs (Intel Xeon).", "r²SCAN single point with band energies (12 atoms, 512 k-points, bands at 150 k-points, spin-polarised): 53 s on 16 vCPUs (Intel Xeon).", "Together these used 5.6 vCPU-hours."]}}